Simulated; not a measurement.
{"formula": "Sc5GeTe4", "space_group": "I4/m", "property": "plasma frequency and Fermi velocity", "method": {"name": "r²SCAN", "program": "The DFT code and BoltzTraP2 26.3.1", "known_error": "In our tests on 28 metals, its plasma frequencies missed the measured ones by 13% in the median and were mostly too high, most of all in the magnets Fe and FeSn, at 1.7 and 2.6 times the measured."}, "notes": ["BoltzTraP2 interpolated the bands from 352 irreducible k-points. The sums over the Fermi surface are at 300 K, without spin–orbit coupling. The plasma frequency is Drude's, unscreened. All electrons are taken to have one mean free path λ, which isn't calculated. Correlations that make electrons heavier are left out."], "values": {"plasma_frequency_eV": 3.23, "rms_fermi_velocity_1e5_m_per_s": 3.89, "resistivity_times_mean_free_path_1e-16_ohm_m2": 19.8, "lowest_plasma_frequency_eV": 2.85, "highest_plasma_frequency_eV": 3.88, "resistivity_times_mean_free_path_along_best_axis_1e-16_ohm_m2": 15.9, "resistivity_times_mean_free_path_along_worst_axis_1e-16_ohm_m2": 22.6}, "structure": {"cell": {"a": 9.238, "c": 5.797}, "sites": [["Sc", "2a", 0, 0, 0], ["Sc", "8h", 0.2298, 0.4061, 0], ["Ge", "2b", 0, 0, 0.5], ["Te", "8h", 0.0932, 0.695, 0]], "relaxed_in": "r²SCAN", "starting_structure": "a calculated one from the Alexandria database"}, "ground_state": {"method": "r²SCAN", "program": "dft", "energy_above_hull_meV_per_atom": 26, "magnetic_order": "none"}, "notes_on_the_results": {"notes": ["The plasma frequency is 2.85 eV in the ab plane and 3.88 along c, with a root mean square of 3.23.", "The resistivity times λ is 22.6 × 10⁻¹⁶ Ω m² in the ab plane and 15.9 along c, with a harmonic mean of 19.8."]}, "run_times": {"this_property": ["r²SCAN single point with band energies (10 atoms, 180 k-points, bands at 50 k-points): 18 s on 4 vCPUs (AMD EPYC).", "r²SCAN single point with band energies, 4 runs (10 atoms, 180 k-points): from 10 s (bands at 125 k-points) to 21 s (bands at 320 k-points) on 16 vCPUs (AMD EPYC), summing to 61 s.", "BoltzTraP2, band interpolation and Boltzmann transport, 3 runs (10 atoms, 6 bands): from 4 s (50 irreducible k-points) to 6 s (352 irreducible k-points) on 4 vCPUs (Intel Xeon), summing to 14 s.", "Together these used 18 vCPU-minutes."]}}